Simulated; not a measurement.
{"formula": "LaF3", "space_group": "P6_3cm", "property": "surface energy and band edges", "of": {"face": "(0 0 0 1)", "terminations": ["3 F, with 2 F at 0.90 Å beneath it as cut", "3 F, with F at 0.71 Å beneath it as cut"]}, "method": {"name": "r²SCAN on a slab", "program": "dft"}, "notes": ["The cut breaks 13.4 La–F (2.46 Å) bonds per nm², for the two new faces together.", "The slab's two sides differ, so its energy and stress are their means, and any pair of numbers is in the order of the terminations.", "The slab is bare and stoichiometric. A learned potential (PET-OMat) chose its cut.", "The remaining notes are on the crystal's structure and ground state.", "The gap of a halide in r²SCAN is typically 25 to 35% too narrow, by our tests."], "caution": "Some of these results are doubtful; see the notes after them.", "values": {"mean_surface_energy_J_per_m2": null, "ionisation_energy_eV": null, "electron_affinity_eV": null}, "structure": {"cell": {"a": 7.179, "c": 7.348}, "sites": [["La", "6c", 0.3267, 0, 0], ["F", "2a", 0, 0, 0.0716], ["F", "4b", "1/3", "2/3", 0.4537], ["F", "6c", 0.2802, 0, 0.3312], ["F", "6c", 0.3755, 0, 0.6686]], "relaxed_in": "r²SCAN", "starting_structure": "a calculated one from the Materials Project", "slab": {"atoms": 72, "thickness_A": 22.0, "surface_cell": {"a": 7.18, "b": 7.18, "gamma": 120.0}}}, "ground_state": {"method": "r²SCAN", "program": "dft", "energy_above_hull_meV_per_atom": 0, "magnetic_order": "none"}, "notes_on_the_results": {"notes": ["As cut, the slab has an electric field inside, from a polar cut or from charge that passes between its sides, and it wasn't relaxed. Another termination of this face needn't have one. Such a field tilts a slab's levels, and makes its energy depend on its thickness. So its figures are unreliable, and none is given as a value."], "on_the_method": {"known_error": "None applies, since it gives no value."}}, "run_times": {"this_property": ["The learned potential PET-OMat, first guess at the structure, which DFT may not use (24 atoms): 7 s on 4 vCPUs (AMD EPYC).", "The learned potential PET-OMat, screening and relaxations of candidate slabs, 5 runs: from 76 s (at most 128 atoms, 1 face) to 8.7 min (at most 128 atoms, 11 faces) on 16 vCPUs (AMD EPYC), summing to 17 min.", "r²SCAN single point, 5 runs (cell with vacuum): from 21 s (72 atoms, 9 k-points) to 86 s (120 atoms, 6 k-points) on 16 vCPUs (Intel Xeon), summing to 3.9 min.", "r²SCAN single point, 7 runs: from 30 s (24 atoms, 36 k-points) to 77 s (48 atoms, 9 k-points, cell with vacuum) on 4 vCPUs (Intel Xeon), summing to 5.8 min.", "r²SCAN relaxation in a fixed cell, 4 runs (cell with vacuum): from 30 s (48 atoms, 9 k-points, 7 steps) to 85 s (120 atoms, 6 k-points, 5 steps) on 16 vCPUs (Intel Xeon), summing to 3.4 min.", "r²SCAN single point with band energies, 2 runs (cell with vacuum): 2.1 min (72 atoms, 9 k-points, bands at 16 k-points) and 5.5 min (120 atoms, 6 k-points, bands at 14 k-points) on 16 vCPUs (Intel Xeon).", "r²SCAN single point with band energies (24 atoms, 3×3×3 k-mesh, bands at 1 k-point): 11 s on 4 vCPUs (Intel Xeon).", "HSE06 single point, 3 runs: from 19 s (24 atoms, 3×3×3 k-mesh) to 96 s (72 atoms, 2 k-points, cell with vacuum) on 16 vCPUs (Intel Xeon), summing to 3.3 min.", "Together these used 9.8 vCPU-hours.", "These runs were for 4 cuts of its faces together."]}}